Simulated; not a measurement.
{"formula": "TiCuGe2", "space_group": "P4/nmm", "property": "optical response and colour of a metal", "method": {"name": "r²SCAN", "program": "dft", "known_error": "In our tests on 21 metals, its reflectance near 633 nm missed the measured one by 4 percentage points in the median, but by 19 to 28 in copper, TiN and AuAl₂, and in an earlier test by 38 in VN."}, "notes": ["The spectrum is that of independent particles, without local fields or spin–orbit coupling. The free electrons' damping isn't calculated, but taken as 0.1 eV. The transitions between bands are smeared by 0.1 eV, and their lifetimes, which would smooth peaks and dips, are left out.", "A reflectance is a flat surface's at normal incidence, and the colour is that of its mirror reflection in daylight. They and ε are means over polarisations. The film is free-standing and has that mean ε, and the sunlight is AM1.5G. The sphere is far smaller than the wavelength, and a value for a range is a mean over photon energy. The dip is the lowest clear local minimum from 390 to 750 nm, and its place is only rough.", "r²SCAN puts the filled d bands of Cu too high, so any transitions from them begin too low, in a true metal by some tenths of an eV.", "The lowest plasmon is taken as the first energy at which ε₁ rises through zero with an ε₂ under 2, or under 5 if that zero is sharp. The strongest peak of energy loss can lie far higher. Over 8 eV ε₁ often grazes zero, so the plasmon can be many eV wide, and another zero could have counted. Its energy hasn't been tested against measurement."], "structure": {"origin_choice": 2, "cell": {"a": 3.676, "c": 8.796}, "sites": [["Ti", "2c", 0.25, 0.25, 0.2662], ["Cu", "2a", 0.75, 0.25, 0], ["Ge", "2b", 0.75, 0.25, 0.5], ["Ge", "2c", 0.25, 0.25, 0.814]], "relaxed_in": "r²SCAN", "starting_structure": "a calculated one from the Alexandria database"}, "values": {"unscreened_plasma_energy_of_free_electrons_eV": 4.22, "least_unscreened_plasma_energy_over_polarisations_eV": 3.51, "polarisation_of_plasmon_and_onset": "across c", "lowest_plasmon_eV": 18.07, "interband_onset_eV": null, "reflectance_percent": {"450 nm": 52, "550 nm": 58, "633 nm": 55, "650 nm": 55}, "permittivity_at_633_nm": {"ε1": 5.5, "ε2": 26}, "dip_in_reflectance": {"wavelength_nm": 440, "reflectance_percent": 51}, "interband_ε2": {"0.5 eV": 39, "0.75 eV": 25, "1 eV": 27, "1.25 eV": 35, "1.5 eV": 35, "2 eV": 26, "3 eV": 20, "5 eV": 11}, "colour_CIELAB": {"L*": 80, "a*": -2, "b*": 4, "C*": 5}, "sunlight_absorbed_by_an_opaque_piece_percent": 42, "daylight_through_a_10_nm_film_percent": 17, "width_of_hyperbolic_range_eV": 0.0, "absorption_of_a_small_sphere_in_water_um2_per_um3": {"400 to 700 nm": 11, "700 to 1350 nm": 4.0}, "mean_interband_ε2_from_800_to_2500_nm": 31}, "ground_state": {"method": "r²SCAN", "program": "dft", "energy_above_hull_meV_per_atom": 21, "magnetic_order": "none"}, "notes_on_the_results": {"notes": ["The free electrons' plasma energy is 4.22 eV (4.5 across c and 3.5 along c). The plasmon is given for light polarised across c, where the crystal conducts best. That polarisation's ε₁ first rises through zero at 0.86 eV, but with an ε₂ of 27 that is too damped to count as a plasmon. The lowest zero that is sharp, or has little loss, is the plasmon at 18.07 eV.", "Up to 8 eV, the mean ε₂ of the transitions between bands has a local peak of 38 at 1.4 eV. For light polarised across c, the ε₂ of the transitions between bands is already over 1 at 0.3 eV, the lowest energy that is looked at, so no onset is given. A clear window, in which it stays under 1 just above the plasmon, is looked for only where the plasmon lies under 5 eV.", "The absorption of a small sphere of it in water has no strong, clear peak between 0.5 and 5 eV, but rises to 49 μm² per μm³ by 5 eV. The sphere's plasmon needs ε₁ near −3.5 and a small ε₂.", "From 2.18 eV to 2.58 eV, ε₁ is negative for one polarisation and positive for another, and that is the widest of several such stretches. But to count as hyperbolic it has to be larger in size than ε₂ in both, and no such range is 0.05 eV wide. Within that stretch it comes nearest at 2.48 eV, where ε is 1.3 + 22i across c and −1.7 + 20i along c."]}, "run_times": {"this_property": ["r²SCAN single point with independent-particle optics (8 atoms, 486 k-points, 47 empty bands): 12 min on 4 vCPUs (AMD EPYC)."]}}